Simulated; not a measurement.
{"formula": "Hf2TiNi9", "space_group": "P4/mmm", "property": "plasma frequency and Fermi velocity", "method": {"name": "r²SCAN", "program": "The DFT code and BoltzTraP2 26.3.1", "known_error": "In our tests on 28 metals, its plasma frequencies missed the measured ones by 13% in the median and were mostly too high, most of all in the magnets Fe and FeSn, at 1.7 and 2.6 times the measured."}, "notes": ["BoltzTraP2 interpolated the bands from 355 irreducible k-points. The sums over the Fermi surface are at 300 K, without spin–orbit coupling. The plasma frequency is Drude's, unscreened. All electrons are taken to have one mean free path λ, which isn't calculated. Correlations that make electrons heavier are left out."], "values": {"plasma_frequency_eV": 2.12, "rms_fermi_velocity_1e5_m_per_s": 3.56, "resistivity_times_mean_free_path_1e-16_ohm_m2": 51.1, "lowest_plasma_frequency_eV": 1.59, "highest_plasma_frequency_eV": 2.34, "resistivity_times_mean_free_path_along_best_axis_1e-16_ohm_m2": 44.5, "resistivity_times_mean_free_path_along_worst_axis_1e-16_ohm_m2": 72.7}, "structure": {"cell": {"a": 3.659, "c": 10.938}, "sites": [["Hf", "2g", 0, 0, 0.3294], ["Ti", "1a", 0, 0, 0], ["Ni", "1c", 0.5, 0.5, 0], ["Ni", "2e", 0, 0.5, 0.5], ["Ni", "2h", 0.5, 0.5, 0.3295], ["Ni", "4i", 0, 0.5, 0.1582]], "relaxed_in": "r²SCAN", "starting_structure": "a calculated one from the Alexandria database"}, "ground_state": {"method": "r²SCAN", "program": "dft", "energy_above_hull_meV_per_atom": 33, "magnetic_order": "none"}, "notes_on_the_results": {"notes": ["The plasma frequency is 2.34 eV in the ab plane and 1.59 along c, with a root mean square of 2.12. On their own k-mesh, these sums have 0.17 states per eV and atom at the Fermi level.", "The resistivity times λ is 44.5 × 10⁻¹⁶ Ω m² in the ab plane and 72.7 along c, with a harmonic mean of 51.1."]}, "run_times": {"this_property": ["r²SCAN single point with band energies (12 atoms, 324 k-points, bands at 60 k-points): 25 s on 4 vCPUs (AMD EPYC).", "r²SCAN single point with band energies, 4 runs (12 atoms, 324 k-points): from 9 s (bands at 140 k-points) to 19 s (bands at 320 k-points) on 16 vCPUs (AMD EPYC), summing to 60 s.", "BoltzTraP2, band interpolation and Boltzmann transport, 3 runs (12 atoms, 8 bands): from 18 s (60 irreducible k-points) to 23 s (140 irreducible k-points) on 4 vCPUs (AMD EPYC), summing to 61 s.", "Together these used 22 vCPU-minutes."]}}